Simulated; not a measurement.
{"formula": "Na2PaNpTe4", "space_group": "P2/m", "property": "altermagnetism and spin splitting", "method": {"name": "r²SCAN+rVV10", "program": "dft", "known_error": "Its classing of a given order agreed with a second analysis for all 137 antiferromagnets in our tests, so it is as sure as the calculated order and structure."}, "notes": ["These values belong to the calculated collinear order, which may well not be the real one, and another order would have others.", "The values leave out spin–orbit coupling.", "The remaining notes are on the crystal's structure and ground state.", "Few compounds of Pa have been made, so a missing competing phase is likelier than usual.", "A partly filled 5f shell has several states in r²SCAN, and a calculation can end in one that is up to 0.1 eV per atom above the lowest, with another gap and another ranking of the magnetic orders. In our tests, r²SCAN's volumes for metals with moments on uranium, plutonium or americium ran from 6% too small to 15% too large.", "The moments on protactinium and neptunium are the spins alone, without the orbital moment, which opposes the spin and is usually as large or larger. The real moments on protactinium and neptunium, and their order, may be quite different, and in many such metals they vanish.", "DFT can miss strong correlation in the 5f bands of protactinium and neptunium, so the real states at the Fermi level may be quite different.", "r²SCAN+rVV10 can give a metal moments that are too large, or that the real one lacks, and can choose the wrong order."], "caution": "The crystal's structure or ground state is in some doubt; see the notes after the results.", "structure": {"cell": {"a": 7.737, "b": 4.39, "c": 7.941, "beta": 108.29}, "sites": [["Na", "1a", 0, 0, 0], ["Na", "1e", 0.5, 0.5, 0], ["Pa", "1f", 0, 0.5, 0.5], ["Np", "1g", 0.5, 0, 0.5], ["Te", "2m", 0.2466, 0, 0.7433], ["Te", "2n", 0.2489, 0.5, 0.2565]], "relaxed_in": "r²SCAN+rVV10", "starting_structure": "a calculated one from the Alexandria database"}, "values": {"is_altermagnet": false, "largest_spin_moment_within_a_sphere_μB": 3.91}, "ground_state": {"method": "r²SCAN+rVV10", "program": "dft", "energy_above_hull_meV_per_atom": 11, "magnetic_order": "antiferromagnetic", "kind_of_order_is_decided_in_this_method": false}, "notes_on_the_results": {"notes": ["In the calculated order, spins are parallel out to 7.74 Å, and opposed in all of the Np–Np pairs at 7.94 Å and in all of the Pa–Pa pairs at 7.94 Å. The real crystal's pattern can be another.", "It isn't an altermagnet, since a translation takes one spin's atoms to the other's, which makes the two spins' bands the same at every k-point. None of the orders that were searched is one.", "The remaining notes are on the crystal's structure and ground state.", "The magnetic order is undecided, since the lowest states are too close to rank with confidence.", "Spin–orbit coupling takes the ground state's density of states at the Fermi level from 0.29 to 0.35 per eV per atom."]}}